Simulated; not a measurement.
{"formula": "K2MoO3S", "space_group": "C2/m", "property": "phonon spectrum", "method": {"name": "harmonic phonons by finite displacements in r²SCAN", "program": "The DFT code for the forces and phonopy 4.13 for the interpolation, with our own scripts for the force constants and sums", "known_error": "In our tests of r²SCAN on insulators without moments, the highest optical frequency at Γ, without any longitudinal shift, was typically 1.3% from the measured one (91 crystals) and the entropy at 298 K 1.2% (62), with nine in ten within about 6 and 4%, but one soft polar mode was 30% too low."}, "notes": ["The force constants are from frozen waves at 6 distinct wavevectors, on a superlattice that is at least 12 Å across.", "The LO–TO splitting is from Born charges and ε∞ found by perturbation theory with r²SCAN.", "The optical frequencies at Γ are without the shift of the longitudinal modes.", "The sums over the modes are given whether or not the crystal survives to each temperature, and leave out anharmonicity and thermal expansion.", "An instability between the calculated wavevectors could be missed, as could a weak one to a uniform strain.", "The Debye temperature is that of a Debye spectrum with the same mean frequency, and can lie far from the usual one, which rests on the sound waves.", "Wavevectors q are in the reciprocal axes of the conventional cell.", "The remaining notes are on the crystal's structure and ground state.", "In a wide-gap oxide of Ti, V, Nb, Ta, Mo or W, the gap in r²SCAN is typically 0 to 15% below the measured edge of absorption, by our tests."], "caution": "Some of these results are doubtful; see the notes after them.", "values": {"has_imaginary_modes": null, "highest_frequency_cm-1": 921, "optical_frequencies_at_gamma_cm-1": [52, 63, 63, 66, 79, 84, 85, 90, 96, 98, 101, 105, 119, 121, 127, 137, 142, 148, 152, 155, 171, 244, 246, 249, 252, 308, 315, 320, 322, 330, 338, 471, 481, 842, 842, 862, 874, 897, 902], "highest_longitudinal_frequency_at_gamma_cm-1": 921, "frequencies_at_zone_boundary_cm-1": {"q = (1, 0, 0)": [14, 40, 58, 59, 64, 82, 84, 84, 85, 88, 96, 98, 99, 101, 102, 110, 118, 118, 136, 138, 140, 156, 157, 173, 240, 243, 249, 257, 312, 320, 322, 328, 332, 334, 471, 500, 832, 852, 866, 878, 902, 918], "q = (0, 0, 1/2)": [27, 39, 43, 51, 58, 71, 74, 76, 88, 92, 97, 97, 105, 111, 115, 121, 121, 126, 136, 144, 144, 148, 150, 166, 242, 247, 252, 255, 309, 316, 319, 327, 331, 337, 477, 491, 841, 842, 865, 888, 904, 913], "q = (1, 0, 1/2)": [33, 41, 50, 64, 67, 70, 71, 78, 85, 87, 90, 98, 107, 108, 110, 110, 114, 127, 136, 139, 147, 150, 161, 177, 244, 246, 247, 253, 316, 316, 320, 325, 330, 332, 477, 485, 832, 852, 855, 887, 908, 915], "q = (1/2, 1/2, 0)": [40, 55, 57, 64, 71, 76, 83, 87, 88, 93, 97, 99, 106, 111, 112, 117, 123, 126, 132, 134, 148, 148, 153, 174, 242, 247, 254, 260, 302, 317, 318, 318, 329, 333, 474, 484, 857, 860, 863, 885, 903, 909], "q = (1/2, 1/2, 1/2)": [53, 63, 66, 67, 72, 75, 85, 87, 88, 95, 97, 102, 107, 112, 112, 120, 121, 123, 127, 136, 145, 145, 158, 168, 242, 245, 254, 259, 303, 314, 320, 326, 327, 333, 469, 486, 847, 861, 871, 890, 901, 902]}, "dispersion_cm-1": {"(ζ, 0, 0)": {"ζ = 0": [0, 0, 0, 52, 63, 63, 66, 79, 84, 86, 90, 96, 98, 101, 105, 121, 124, 127, 142, 143, 148, 152, 171, 176, 244, 246, 249, 252, 313, 315, 320, 322, 330, 338, 481, 498, 842, 842, 864, 874, 902, 920], "ζ = 1/2": [10, 33, 47, 54, 58, 71, 76, 84, 86, 87, 92, 96, 98, 99, 105, 112, 121, 124, 138, 141, 148, 154, 166, 173, 243, 243, 249, 255, 313, 317, 321, 325, 330, 336, 476, 499, 835, 849, 865, 876, 902, 919], "ζ = 1": [14, 40, 58, 59, 64, 82, 84, 84, 85, 88, 96, 98, 99, 101, 102, 110, 118, 118, 136, 138, 140, 156, 157, 173, 240, 243, 249, 257, 312, 320, 322, 328, 332, 334, 471, 500, 832, 852, 866, 878, 902, 918]}, "(0, ζ, 0)": {"ζ = 0": [0, 0, 0, 52, 63, 65, 66, 79, 84, 85, 90, 98, 101, 105, 106, 119, 121, 135, 137, 148, 152, 155, 171, 174, 244, 246, 249, 254, 308, 316, 320, 322, 330, 338, 471, 481, 842, 862, 874, 893, 897, 902], "ζ = 1/2*": [36, 45, 63, 70, 72, 79, 79, 85, 87, 90, 96, 104, 105, 111, 115, 119, 120, 124, 129, 138, 147, 149, 152, 175, 242, 247, 253, 260, 301, 317, 318, 319, 328, 336, 470, 486, 854, 861, 865, 890, 899, 908], "ζ = 1": [14, 40, 58, 59, 64, 82, 84, 84, 85, 88, 96, 98, 99, 101, 102, 110, 118, 118, 136, 138, 140, 156, 157, 173, 240, 243, 249, 257, 312, 320, 322, 328, 332, 334, 471, 500, 832, 852, 866, 878, 902, 918]}, "(0, 0, ζ)": {"ζ = 0": [0, 0, 0, 52, 63, 63, 66, 79, 84, 88, 96, 98, 100, 101, 105, 120, 121, 127, 139, 142, 148, 152, 171, 177, 244, 246, 251, 252, 310, 315, 320, 322, 333, 338, 481, 487, 842, 842, 874, 879, 902, 915], "ζ = 1/4*": [13, 23, 43, 49, 58, 64, 69, 82, 86, 92, 94, 98, 101, 106, 109, 120, 122, 127, 138, 143, 148, 149, 164, 170, 243, 246, 251, 254, 309, 316, 319, 324, 332, 337, 478, 489, 841, 842, 868, 885, 903, 914], "ζ = 1/2": [27, 39, 43, 51, 58, 71, 74, 76, 88, 92, 97, 97, 105, 111, 115, 121, 121, 126, 136, 144, 144, 148, 150, 166, 242, 247, 252, 255, 309, 316, 319, 327, 331, 337, 477, 491, 841, 842, 865, 888, 904, 913]}}, "density_of_states": {"bin_width_cm-1": 50, "percent_of_modes": [4, 24, 23, 6, 6, 4, 14, 0, 0, 5, 0, 0, 0, 0, 0, 0, 3, 7, 5]}, "mean_frequency_cm-1": 276, "mean_frequency_by_element_cm-1": {"K": 115, "Mo": 271, "O": 404, "S": 221}, "debye_temperature_of_the_mean_frequency_K": 530, "widest_gap_cm-1": 330, "branch_groups": [{"branches": 24, "range_cm-1": [0, 178], "kinetic_energy_percent": {"K": 50, "O": 21, "Mo": 15, "S": 15}}, {"branches": 4, "range_cm-1": [240, 260], "kinetic_energy_percent": {"O": 65, "S": 21, "Mo": 12}}, {"branches": 6, "range_cm-1": [301, 338], "kinetic_energy_percent": {"O": 85}}, {"branches": 2, "range_cm-1": [469, 502], "kinetic_energy_percent": {"S": 63, "Mo": 31}}, {"branches": 6, "range_cm-1": [832, 921], "kinetic_energy_percent": {"O": 85, "Mo": 15}}], "zero_point_energy_meV_per_atom": 51.4, "vibrational_free_energy_meV_per_atom": {"50 K": 51, "100 K": 46, "200 K": 28, "298 K": 1, "600 K": -122, "1000 K": -341}, "vibrational_entropy_J_per_K_mol_atoms": {"50 K": 4.3, "100 K": 11.7, "200 K": 22.8, "298 K": 30.7, "600 K": 46.2, "1000 K": 58.4}, "isochoric_heat_capacity_J_per_K_mol_atoms": {"50 K": 7.6, "100 K": 13.5, "200 K": 18.5, "298 K": 20.7, "600 K": 23.4, "1000 K": 24.3}, "isochoric_specific_heat_at_298_K_J_per_g_K": 0.57, "mean_on_site_force_constant_N_per_m": {"K": 34, "Mo": 876, "O": 246, "S": 136}, "rms_displacement_along_one_axis_at_298_K_Å": null, "rms_displacement_along_one_axis_at_0_K_Å": null, "rms_displacement_by_axis_at_298_K_Å": null}, "structure": {"cell": {"a": 12.953, "b": 6.144, "c": 7.611, "beta": 109.24}, "sites": [["K", "4i", 0.0077, 0, 0.2952], ["K", "4i", 0.3265, 0, 0.7645], ["Mo", "4i", 0.3503, 0, 0.2908], ["O", "4i", 0.4493, 0, 0.1802], ["O", "8j", 0.1343, 0.2659, 0.5699], ["S", "4i", 0.1811, 0, 0.0824]], "relaxed_in": "r²SCAN", "starting_structure": "a calculated one from the Materials Project"}, "ground_state": {"method": "r²SCAN", "program": "dft", "energy_above_hull_meV_per_atom": 0, "magnetic_order": "none"}, "notes_on_the_results": {"notes": ["No mode is imaginary at the wavevectors that were calculated. Between them the interpolation dips to 12i cm⁻¹ in a few modes, which is probably its own error. Calculated directly at q = (1/2, 0, 0), where it gave 11i, the lowest mode is 10 cm⁻¹.", "The mode of 14 cm⁻¹ at the zone-boundary point q = (1, 0, 0) is within the calculation's noise of zero, and so might be imaginary.", "The zone's boundary is listed only where a wave doubles the cell. The softest mode there has 42% of its kinetic energy on O, 29% on K, 15% on S and 15% on Mo, and moves the atoms mostly along b. O moves furthest.", "The displacements are unsettled and may be far off, and the sums at 50 to 200 K are less sure than the rest, since they rest on the longest waves, which the interpolation makes too soft.", "The dispersion's lines are in the reciprocal axes of the conventional cell, and run from Γ up to the wave that doubles the primitive cell. A point with * is interpolated, which is least sure for the lowest branches, and can make a real mode imaginary. At ζ = 0 the longitudinal modes have their shift for that direction. Here the interpolation may well make the lowest modes too soft."]}, "run_times": {"this_property": ["r²SCAN single point, 2 runs (14 atoms): 15 s (64 k-points) and 25 s (96 k-points) on 4 vCPUs (AMD EPYC).", "r²SCAN single point, 120 runs: from 8 s (14 atoms, 96 k-points) to 41 s (56 atoms, 16 k-points) on 16 vCPUs, summing to 46 min.", "r²SCAN DFPT permittivity and Born charges with their ground state (14 atoms, 36 k-points, further k-points of its own for the field's response): 13 s on 16 vCPUs (AMD EPYC).", "phonopy, phonon spectrum and thermal properties from given force constants (14 atoms): 5 s on 4 vCPUs (AMD EPYC).", "phonopy, phonon density of states from given force constants (14 atoms): 3 s on 4 vCPUs (AMD EPYC).", "phonopy, phonon dispersion from given force constants (14 atoms): 1 s on 4 vCPUs (AMD EPYC).", "Together these used 12 vCPU-hours."]}}